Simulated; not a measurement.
{"formula": "BaTiO3", "space_group": "P4mm", "property": "point defect", "of": {"defect": "K on Ba's site"}, "method": {"name": "r²SCAN supercell at one k-point, searched from several starting structures in PBEsol, corrected for its size, and set against HSE06's band edges, with the energies of the states that are stable or nearly so from a larger supercell of 130 atoms", "program": "VASP 6.6.1, with our DFT code for the band edges and the permittivity, and pydefect 0.10.1 for the correction", "known_error": "Twenty-four acceptors' levels were 0.26 eV from measured ones on average, and mostly too deep; formation energies were 0.5 eV off for Schottky and Frenkel pairs, nearly all in halides, and a like calculation of neutral oxygen vacancies was 0.8 eV off; those tests had no larger supercell, with which 21 acceptors' error fell from 0.22 to 0.16 eV."}, "notes": ["Charges from +1 to −1 were calculated, in a supercell of 60 atoms whose images lie 9.8 Å apart. There, at one mean-value k-point, away from Γ, VASP relaxed 14 defect structures with PBEsol, and then, with r²SCAN, the best at each charge that the defect held. A relaxation stops, often at its first step in the second functional, once it is predicted to gain under 4 meV more in the first or 8 meV in the second, and that gain is counted. One that runs out of steps may have up to 50 meV left. The size correction (after Kumagai and Oba) uses a static permittivity taken as 21 to over 200 by axis. In our DFT code's perturbation theory with r²SCAN a polar vibration is imaginary, at 129i cm⁻¹, so the crystal has no static permittivity of its own, and that vibration is taken as real and very soft.", "This K has no valence electron left to give once the defect's charge is −1, so at +1 the further holes are on the host's atoms, some of which may have formed a new bond. Only the nearest neighbours are listed, so longer bonds may be left out. In such a compound of Ti, HSE06's gap may be too wide as well as too narrow, and the levels' depths err with it. The edges' error also passes into the formation energies of charged states, and of those with a shallow or localised carrier.", "The remaining notes are on the crystal's structure and ground state.", "The gap in r²SCAN is typically 20 to 30% too narrow, by our tests."], "caution": "Some of these results are doubtful; see the notes after them.", "values": {"host_band_gap_eV": 3.31, "stable_charges": [-1], "further_charges_may_be_stable": true, "transition_levels": [], "formation_energy_with_fermi_level_at_valence_band_top_eV": {"-1": 1.73}, "formation_energy_with_fermi_level_in_mid_gap_eV": 0.08, "growth_for_these_energies": {"favours_the_defect": "most", "chemical_potentials_from_elements_at_0_K_eV": {"K": -2.27, "Ba": -5.64}, "in_equilibrium_with": ["O₂ gas at 1000 K and 1 bar", "solid K₂TiO₃ from the Materials Project", "solid K₂Ti₃O₇ (structure by analogy)"]}}, "structure": {"cell": {"a": 3.972, "c": 4.113}, "sites": [["Ba", "1a", 0, 0, 0], ["Ti", "1b", 0.5, 0.5, 0.4819], ["O", "1b", 0.5, 0.5, 0.0391], ["O", "2c", 0.5, 0, 0.5222]], "relaxed_in": "r²SCAN", "starting_structure": "a measured one from the Crystallography Open Database"}, "ground_state": {"method": "r²SCAN", "program": "our DFT code", "energy_above_hull_meV_per_atom": 0, "magnetic_order": "none"}, "notes_on_the_results": {"notes": ["By its imaginary polar vibration the perfect crystal would distort at 0 K, and these numbers are for the undistorted form.", "Aligned by the mean electrostatic potential, HSE06's valence-band top lies 0.71 eV below r²SCAN's, and its conduction-band bottom 0.42 eV above r²SCAN's, whose gap is 2.18 eV with the supercell's settings. Unless it is said below, a deep level stays put while those edges move, so its depth changes by that edge's shift.", "With r²SCAN, VASP also relaxed the states that are stable or nearly so in a larger supercell, of 130 atoms whose images lie 12.6 Å apart, and corrected them likewise. That changed their energies by −0.11 eV at +1, −0.03 eV at 0 with the hole trapped and 0.00 eV at −1. The results include those changes, while the structures, the relaxation that follows a capture and any other state's energy are the first cell's. Counting from the valence-band top, the first cell alone gave (+1/0) unsettled at 0.21 eV; (0/−1) at 0.23 eV. Not all of that is settled.", "At a charge of −1, it has 12 O at 2.82 to 2.95 Å and 4 Ti at 3.41 Å, where Ba had 12 O at 2.79 to 2.93 Å and 4 Ti at 3.44 Å. At a charge of +1, it has 12 O at 2.54 to 2.99 Å, where Ba had 12 O at 2.79 to 2.93 Å, and one O atom has moved 0.8 Å off its site.", "The following capture's numbers are only for information, and aren't settled, since the energy of one of its two charges isn't. At a charge of 0 the defect can capture an electron from the conduction-band bottom, which frees 3.06 eV. The atoms then move, by 1.4 amu^½ Å in mass-weighted distance, and give 0.71 eV to phonons, so the emission peaks at 2.35 eV. Of that relaxation, 0.33 eV is the correction for the cell's size, mostly for the ions' polarisation beyond it. The motion and its forces are only those within the cell. By the forces that set off that motion, the phonons' mean energy is 60 meV, and so the Huang–Rhys factor is 12. That makes the band 0.49 eV wide at half its height in the cold, and 0.54 eV at 300 K. The two states' parabolas cross 1.9 eV up, which is the classical barrier to capture without light. Any error in HSE06's gap passes into these energies. This capture is at the level (0/−1), 0.25 eV above the valence-band top and 3.06 eV below the conduction-band bottom. That isn't among the levels above, since the state at a charge of 0 misses being stable by 0.02 eV where it comes nearest. In that state the hole traps itself. 50% of its orbital is on one O, with 34% in all on four more O nearby. The first O's 2 bonds to Ti, of 1.98 Å, lengthen by 0.09 Å, its 3 bonds to Ba, of 2.78 to 2.91 Å, lengthen by between 0.01 and 0.04 Å, and its bond to K, of 2.95 Å, shortens by 0.02 Å.", "At a charge of +1, but for the move of the valence-band top to HSE06's, holes are bound hardly more deeply than in the perfect crystal, if at all, and may lie on the host. So that charge isn't counted. Whether a charge more positive than −1 is stable isn't known, since that turns on an energy that this method can't give.", "These numbers aren't settled, and are only for information. With the Fermi level at the valence-band top, the formation energy came out at 1.19 eV at a charge of +1 and 1.48 eV at 0. Counted from the valence-band top, the runs put the level (+1/−1) at 0.27 eV.", "O₂ is taken as no richer than at 1000 K and 1 bar, and all else is at 0 K. With the Fermi level less than 1.58 eV below the conduction-band bottom its energy is below zero, so it would form until it had pushed the Fermi level back.", "Another form of this crystal is 2 meV per atom lower, so this one may be unstable to a distortion that this supercell can't hold."]}, "run_times": {"this_property": ["Our DFT code, r²SCAN single point (5 atoms, 128 k-points): 5 s on 4 vCPUs (AMD EPYC).", "Our DFT code, HSE06 single point (5 atoms, 128 k-points): 11 s on 16 vCPUs (AMD EPYC).", "Our DFT code, r²SCAN single point with band energies (5 atoms, 250 k-points, bands at 4 k-points): 5 s on 4 vCPUs (AMD EPYC).", "Our DFT code, r²SCAN DFPT Γ-point phonons, permittivity and Born charges with their ground state (5 atoms, 250 k-points, further k-points of its own for the field's response): 31 s on 4 vCPUs (Intel Xeon).", "pydefect, finite-size charge corrections, 23 runs: 2 to 4 s each on 4 vCPUs, summing to 57 s.", "Its runs, timed or not, include those on the perfect crystal, and any on an element, but not those behind its hull of competing phases."]}}